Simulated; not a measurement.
{"formula": "Y2Zn3Sn", "space_group": "Fmmm", "property": "electric field gradients and quadrupole couplings", "method": {"name": "r²SCAN", "program": "dft", "known_error": "In our tests on 74 crystals, none a known magnet or with a U, 83 quadrupole couplings lay typically 10% from the measured ones, but small ones can be far off, and in four salts with nearly degenerate d orbitals Fe's Mössbauer splittings were mostly 1.6 to 3 times too large."}, "notes": ["The gradients are for atoms at rest. Vzz is the tensor's principal value of largest size. A coupling is the size of eQVzz/h, for the isotope's tabulated quadrupole moment Q (Stone, IAEA, INDC(NDS)-0833, 2021). A site's number counts its element's sites in the structure's order.", "Spin–orbit coupling is left out, which can move the gradients at and beside Sn. In our tests it moved some heavy elements' by next to nothing, and Bi's in Bi₂Se₃ by over half.", "The gradients are those of the magnetic state, whose order, uneven filling of the orbitals or slight distortion can give a site a gradient or an asymmetry that the structure's symmetry forbids. Where it makes a site's atoms differ, the largest is given. An NQR line leaves out the hyperfine field of that order, which would split it."], "caution": "Some of these results are doubtful; see the notes after them.", "values": {"sites": {"Y1": {"Vzz_1e21_V_per_m2": -3.17, "asymmetry": 0.03}, "Y2": {"Vzz_1e21_V_per_m2": -3.27, "asymmetry": 0.47}, "Zn1": {"Vzz_1e21_V_per_m2": 7.24, "asymmetry": 0.53, "Vzz_axis": "along a", "isotope": "67Zn", "quadrupole_coupling_size_MHz": 21.4, "highest_NQR_line_MHz": 6.11}, "Zn2": {"Vzz_1e21_V_per_m2": 5.63, "asymmetry": 0.68, "Vzz_axis": "along a", "isotope": "67Zn", "quadrupole_coupling_size_MHz": 16.6, "highest_NQR_line_MHz": 4.64}, "Sn": {"Vzz_1e21_V_per_m2": 2.14, "asymmetry": 0.23}}}, "structure": {"cell": {"a": 7.339, "b": 8.976, "c": 15.526}, "sites": [["Y", "8f", 0.25, 0.25, 0.25], ["Y", "8g", 0.2444, 0, 0], ["Zn", "8i", 0, 0, 0.1608], ["Zn", "16m", 0, 0.2426, 0.0798], ["Sn", "8i", 0, 0, 0.3342]], "relaxed_in": "r²SCAN", "starting_structure": "a calculated one from the Alexandria database"}, "ground_state": {"method": "r²SCAN", "program": "dft", "energy_above_hull_meV_per_atom": 21, "magnetic_order": "ferromagnetic", "kind_of_order_is_decided_in_this_method": false}, "notes_on_the_results": {"notes": ["At Y1, Y2 and Sn, a coarser mesh of k-points may change the gradient by up to a quarter, or by 0.04 × 10²¹ V/m² where it is small.", "The remaining notes are on the crystal's structure and ground state.", "DFT often gives a metal weak moments that the real one lacks, so this one's may not be real."]}, "run_times": {"this_property": ["r²SCAN single point with electric field gradients, 2 runs (12 atoms, spin-polarised): 37 s (400 k-points) and 63 s (720 k-points) on 16 vCPUs (AMD EPYC)."]}}